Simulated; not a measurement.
{"formula": "CaRh2B2N", "space_group": "I4/mmm", "property": "plasma frequency and Fermi velocity", "method": {"name": "r²SCAN", "program": "The DFT code and BoltzTraP2 26.3.1", "known_error": "In our tests on 28 metals, its plasma frequencies missed the measured ones by 13% in the median and were mostly too high, most of all in the magnets Fe and FeSn, at 1.7 and 2.6 times the measured."}, "notes": ["BoltzTraP2 interpolated the bands from 264 irreducible k-points. The sums over the Fermi surface are at 300 K, without spin–orbit coupling. The plasma frequency is Drude's, unscreened. All electrons are taken to have one mean free path λ, which isn't calculated. Correlations that make electrons heavier are left out."], "values": {"plasma_frequency_eV": 4.82, "rms_fermi_velocity_1e5_m_per_s": 6.45, "resistivity_times_mean_free_path_1e-16_ohm_m2": 15.3, "lowest_plasma_frequency_eV": 2.95, "highest_plasma_frequency_eV": 5.52, "resistivity_times_mean_free_path_along_best_axis_1e-16_ohm_m2": 12.0, "resistivity_times_mean_free_path_along_worst_axis_1e-16_ohm_m2": 34.8}, "structure": {"cell": {"a": 3.774, "c": 10.141}, "sites": [["Ca", "2a", 0, 0, 0], ["Rh", "4d", 0, 0.5, 0.25], ["B", "4e", 0, 0, 0.3595], ["N", "2b", 0, 0, 0.5]], "relaxed_in": "r²SCAN", "starting_structure": "a calculated one, made by putting other elements into a structure from the Materials Project or the Crystallography Open Database and relaxing it with the learned potential PET-OMat"}, "ground_state": {"method": "r²SCAN", "program": "dft", "energy_above_hull_meV_per_atom": 21, "magnetic_order": "none"}, "notes_on_the_results": {"notes": ["The plasma frequency is 5.52 eV in the ab plane and 2.95 along c, with a root mean square of 4.82. On their own k-mesh, these sums have 0.26 states per eV and atom at the Fermi level.", "The resistivity times λ is 12.0 × 10⁻¹⁶ Ω m² in the ab plane and 34.8 along c, with a harmonic mean of 15.3."]}, "run_times": {"this_property": ["r²SCAN single point with band energies, 3 runs (6 atoms, 800 k-points): from 9 s (bands at 100 k-points) to 17 s (bands at 320 k-points) on 4 vCPUs (AMD EPYC), summing to 36 s.", "BoltzTraP2, band interpolation and Boltzmann transport, 2 runs (6 atoms, 4 bands): 8 s (264 irreducible k-points) and 9 s (100 irreducible k-points) on 4 vCPUs (AMD EPYC).", "Together these used 3.5 vCPU-minutes."]}}